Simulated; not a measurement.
{"material": "SrSi on AlN(0001)", "family": "contacts to nitride semiconductors", "design": {"semiconductor": "AlN", "face": "(0001)", "contact": "SrSi"}, "name": "SrSi on AlN(0001)", "semiconductor": "AlN", "semiconductor_face": "(0001)", "contact": "SrSi", "contact_structure": "relaxed from COD 1538529", "contact_space_group": "Cmcm", "spin": "none, so any magnetic order is left out", "terminating_element": null, "segregated_element": null, "method": "Periodic cells of alternating semiconductor and contact, each with two interfaces and its own orientation of the contact, which takes the strain. The learned potential PET-MAD chose each cell's endings and arrangement. Our DFT code then relaxed all but the semiconductor's middle in r²SCAN (PAW, 480 eV). A barrier joins r²SCAN's Fermi level to the bulk's HSE06 band edges through the electrostatic potential in that middle, with spin–orbit coupling in the valence edge. It is the named face's, and the interface energy is the mean of that face's and the opposite one's. The interface energy is against the bulk semiconductor and the strained contact, whose strain energy is the learned potential's, at the chemical potentials given, which are in the middle of any range that is left free, and against the pure element for any added atoms. That with no reservoir has each cell at the potentials that favour it least, of those that the two crystals allow. A relaxation has settled once its forces are under 0.12 eV/Å and the next step promises under 0.03 eV, or once they are under 0.35 eV/Å and two steps have gained under 0.03 eV.", "check_against_measurements": {"summary": "This method failed its comparison with measurements on such contacts. Against published electron barriers of 13 contacts on GaN and AlN, it was 1.16 eV off (root mean square), though studies of n-type and p-type layers differ by more than that among themselves. Within one study, the difference between two contacts was 1.00 eV off, which is worse than the 0.42 eV of predicting none. AlGaN₂, BN, most compounds and interface energies are unchecked. That comparison came before the search was made to favour stoichiometric faces, and a rerun of most of its cases was still worse than predicting none. The calculated gaps of GaN and AlN are 3.15 and 5.61 eV, against a measured 3.43 (Liu et al., MRS Proceedings) and 6.02 (Physical Review B 82, 075208, 2010). So these values are this method's, and aren't known to be a real contact's.", "properties": {}}, "notes": ["with one cell, the barrier is that of the arrangement found, and another search could give a different one", "on this polar face the barrier is rough, as the potential's slope in the semiconductor's middle is followed in a straight line to the face", "every interface is clean and at 0 K; the search lets the outer 3 to 4 Å of each crystal mix, which for a reactive metal can take up most or all of the contact, as that may be only 11 Å thick", "the search is short and can miss the lowest arrangement, and the barriers have no image lowering or band bending", "the k-mesh is shifted to leave out the zone's centre, so states at a band's very edge aren't sampled; a negative barrier means that the Fermi level lies in the band, and its size is rough", "VASP supplied the band edges' small steps from the k-mesh to the true extrema, and the spin–orbit shift", "in choosing the cells, any more or less N than a stoichiometric face has was priced at whichever end of the semiconductor's range of chemical potentials favours it least", "the search could add or remove outer atoms, so the element that meets the contact needn't be the one that usually ends this face"], "electron_barrier_eV": 1.71, "hole_barrier_eV": 3.9, "hse06_band_gap_eV": 5.61, "interface_energy_J_per_m2": 1.58, "interface_energy_with_no_reservoir_J_per_m2": 1.87, "values_are": "means over the cells", "cells_without_a_result": 0, "barrier_standard_error_eV": 0.27, "barrier_standard_error_is": "from the 0.27 eV by which such a contact's cells usually scatter", "chemical_potentials_against_the_elements_eV": {"Al": -1.63, "N": -1.63, "Sr": -0.55, "Si": -0.55}, "cells": [{"contact_face": "(010)", "contact_strains_percent": [-0.5, -3.4], "area_angstrom2": 75.2, "formula": "Al81N81Si20Sr25", "electron_barrier_eV": 1.71, "hole_barrier_eV": 3.9, "interface_energy_J_per_m2": 1.58, "rough_electron_barrier_at_the_opposite_face_eV": 3.44, "k_mesh": [4, 4, 1], "largest_force_eV_per_angstrom": 0.051, "relaxation_settled": true, "thickest_mixed_layer_angstrom": 0.0, "contact_atoms": 45, "contact_atoms_over_3.6_angstrom_from_the_semiconductors": 32, "structure_from_the_learned_potential": {"lattice_angstrom": [[9.318, 0.0, 0.0], [-4.659, 8.069, 0.0], [0.681, -2.053, 40.917]], "species": ["Sr", "Sr", "Sr", "Sr", "Sr", "Sr", "Sr", "Sr", "Sr", "N", "N", "N", "N", "N", "N", "N", "N", "N", "Al", "Al", "Al", "Al", "Al", "Al", "Al", "Al", "Al", "N", "N", "N", "N", "N", "N", "N", "N", "N", "Al", "Al", "Al", "Al", "Al", "Al", "Al", "Al", "Al", "N", "N", "N", "N", "N", "N", "N", "N", "N", "Al", "Al", "Al", "Al", "Al", "Al", "Al", "Al", "Al", "N", "N", "N", "N", "N", "N", "N", "N", "N", "Al", "Al", "Al", "Al", "Al", "Al", "Al", "Al", "Al", "N", "N", "N", "N", "N", "N", "N", "N", "N", "Al", "Al", "Al", "Al", "Al", "Al", "Al", "Al", "Al", "N", "N", "N", "N", "N", "N", "N", "N", "N", "Al", "Al", "Al", "Al", "Al", "Al", "Al", "Al", "Al", "N", "N", "N", "N", "N", "N", "N", "N", "N", "Al", "Al", "Al", "Al", "Al", "Al", "Al", "Al", "Al", "N", "N", "N", "N", "N", "N", "N", "N", "N", "Al", "Al", "Al", "Al", "Al", "Al", "Al", "Al", "Al", "N", "N", "N", "N", "N", "N", "N", "N", "N", "Al", "Al", "Al", "Al", "Al", "Al", "Al", "Al", "Al", "Si", "Si", "Si", "Si", "Sr", "Sr", "Sr", "Sr", "Sr", "Sr", "Sr", "Sr", "Si", "Si", "Si", "Si", "Si", "Si", "Si", "Si", "Sr", "Sr", "Sr", "Sr", "Sr", "Sr", "Sr", "Sr", "Si", "Si", "Si", "Si", "Si", "Si", "Si", "Si"], "cartesian_positions_angstrom": [[4.782, 3.207, -15.939], [0.059, 7.26, -15.895], [4.725, 7.217, -15.873], [0.126, 3.213, -15.839], [-2.03, 5.085, -12.405], [7.453, 1.281, -12.263], [1.664, 0.688, -12.134], [1.424, 6.248, -12.118], [3.509, 3.563, -12.101], [1.614, 2.653, -10.387], [0.006, 0.041, -10.373], [1.565, 8.064, -10.381], [3.083, 5.352, -10.365], [-0.02, 5.379, -10.343], [7.745, 2.698, -10.306], [-1.598, 8.066, -10.269], [-3.087, 5.368, -10.233], [4.643, 2.711, -10.21], [3.147, 7.173, -9.713], [0.012, 1.829, -9.696], [-0.046, 7.196, -9.69], [1.528, 4.431, -9.684], [6.174, 1.806, -9.647], [-3.126, 7.142, -9.64], [4.691, 4.515, -9.615], [3.127, 1.766, -9.606], [-1.538, 4.459, -9.604], [3.112, 7.17, -7.807], [0.007, 1.801, -7.79], [1.548, 4.472, -7.79], [0.002, 7.172, -7.785], [6.214, 1.785, -7.757], [-3.118, 7.173, -7.75], [4.654, 4.493, -7.735], [3.102, 1.789, -7.731], [-1.546, 4.479, -7.729], [1.557, 8.06, -7.185], [3.096, 5.384, -7.178], [9.311, 0.006, -7.179], [-1.555, 8.061, -7.167], [0.008, 5.383, -7.171], [4.66, 2.691, -7.164], [7.769, 2.68, -7.166], [1.55, 2.688, -7.16], [6.212, 5.383, -7.155], [-0.004, 0.001, -5.282], [-1.551, 2.685, -5.273], [-3.106, 5.38, -5.265], [3.107, -0.005, -5.273], [1.55, 2.69, -5.271], [0.005, 5.38, -5.277], [6.213, -0.005, -5.285], [4.66, 2.689, -5.27], [3.1, 5.382, -5.281], [3.104, 7.173, -4.679], [6.212, 1.789, -4.68], [4.656, 4.483, -4.68], [-3.108, 7.173, -4.678], [-0.001, 1.791, -4.674], [-1.551, 4.482, -4.68], [0.001, 7.172, -4.678], [3.106, 1.791, -4.68], [1.553, 4.483, -4.675], [3.106, 7.173, -2.781], [6.212, 1.793, -2.781], [4.659, 4.483, -2.781], [-3.106, 7.173, -2.781], [0.0, 1.793, -2.781], [-1.553, 4.483, -2.781], [0.0, 7.173, -2.781], [3.106, 1.793, -2.781], [1.553, 4.483, -2.781], [0.0, 0.0, -2.193], [-1.553, 2.69, -2.193], [-3.106, 5.38, -2.193], [3.106, 0.0, -2.193], [1.553, 2.69, -2.193], [0.0, 5.38, -2.193], [6.212, 0.0, -2.193], [4.659, 2.69, -2.193], [3.106, 5.38, -2.193], [0.0, 0.0, -0.294], [-1.553, 2.69, -0.294], [-3.106, 5.38, -0.294], [3.106, 0.0, -0.294], [1.553, 2.69, -0.294], [0.0, 5.38, -0.294], [6.212, 0.0, -0.294], [4.659, 2.69, -0.294], [3.106, 5.38, -0.294], [3.106, 7.173, 0.294], [6.212, 1.793, 0.294], [4.659, 4.483, 0.294], [-3.106, 7.173, 0.294], [0.0, 1.793, 0.294], [-1.553, 4.483, 0.294], [0.0, 7.173, 0.294], [3.106, 1.793, 0.294], [1.553, 4.483, 0.294], [3.106, 7.173, 2.193], [6.212, 1.793, 2.193], [4.659, 4.483, 2.193], [-3.106, 7.173, 2.193], [0.0, 1.793, 2.193], [-1.553, 4.483, 2.193], [0.0, 7.173, 2.193], [3.106, 1.793, 2.193], [1.553, 4.483, 2.193], [0.0, 0.0, 2.781], [-1.553, 2.69, 2.781], [-3.106, 5.38, 2.781], [3.106, 0.0, 2.781], [1.553, 2.69, 2.781], [0.0, 5.38, 2.781], [6.212, 0.0, 2.781], [4.659, 2.69, 2.781], [3.106, 5.38, 2.781], [-0.0, -0.003, 4.682], [-1.553, 2.696, 4.715], [-3.111, 5.379, 4.685], [3.106, -0.009, 4.71], [1.554, 2.693, 4.684], [0.005, 5.379, 4.685], [6.212, -0.003, 4.682], [4.657, 2.693, 4.684], [3.106, 5.383, 4.706], [3.106, 7.184, 5.268], [6.198, 1.784, 5.25], [4.662, 4.482, 5.269], [-3.121, 7.163, 5.267], [0.013, 1.784, 5.249], [-1.553, 4.51, 5.26], [0.015, 7.163, 5.267], [3.106, 1.799, 5.248], [1.549, 4.482, 5.269], [3.107, 1.799, 7.156], [6.191, 1.781, 7.161], [0.022, 1.78, 7.161], [-1.552, 4.534, 7.181], [3.107, 7.205, 7.184], [0.029, 7.154, 7.19], [-3.133, 7.154, 7.19], [1.546, 4.475, 7.193], [4.666, 4.475, 7.193], [-1.552, 2.706, 7.6], [-1.552, 8.057, 7.657], [3.106, 5.404, 7.718], [1.563, 2.68, 7.743], [4.65, 2.681, 7.743], [9.315, 0.004, 7.785], [6.215, 0.004, 7.786], [6.196, 5.375, 7.798], [0.016, 5.376, 7.799], [-1.554, 2.737, 9.441], [-1.552, 8.039, 9.514], [3.105, 5.446, 9.58], [1.568, 2.648, 9.702], [4.642, 2.65, 9.703], [6.202, 0.038, 9.773], [0.009, 0.038, 9.772], [6.168, 5.355, 9.815], [0.043, 5.356, 9.815], [6.293, 1.881, 10.156], [-0.084, 1.881, 10.156], [3.105, 1.69, 10.231], [-3.05, 7.197, 10.272], [-0.055, 7.198, 10.278], [-1.553, 4.423, 10.279], [1.689, 4.446, 10.286], [4.521, 4.449, 10.288], [3.106, 7.167, 10.398], [-1.557, 2.91, 12.336], [-1.557, 7.653, 12.407], [3.1, 4.228, 12.51], [3.101, 6.734, 12.882], [0.38, 5.245, 13.209], [5.821, 5.244, 13.212], [5.571, 1.019, 13.312], [0.637, 1.023, 13.313], [3.106, 7.139, 15.967], [-1.552, 7.271, 15.973], [-1.553, 3.144, 15.968], [3.107, 3.256, 15.81], [5.428, 1.176, 16.839], [0.779, 1.176, 16.837], [5.469, 5.192, 16.839], [0.739, 5.192, 16.838], [0.759, 7.216, 18.28], [-3.868, 7.215, 18.279], [5.439, 3.183, 18.273], [0.769, 3.184, 18.271], [3.101, 1.185, 19.144], [7.764, 1.151, 19.151], [3.103, 5.192, 19.14], [-1.556, 5.199, 19.16], [0.777, 7.209, 21.735], [-3.884, 7.208, 21.741], [5.44, 3.173, 21.731], [0.771, 3.174, 21.737], [3.099, 1.156, 22.567], [7.775, 1.153, 22.592], [3.102, 5.197, 22.574], [-1.56, 5.19, 22.586], [-1.561, 7.209, 23.992], [3.115, 7.202, 24.02], [3.102, 3.177, 23.968], [-1.548, 3.172, 24.013]]}, "structure_relaxed_in_r2scan": {"lattice_angstrom": [[9.318, 0.0, 0.0], [-4.659, 8.069, 0.0], [0.583, -1.971, 41.202]], "species": ["Sr", "Sr", "Sr", "Sr", "Sr", "Sr", "Sr", "Sr", "Sr", "N", "N", "N", "N", "N", "N", "N", "N", "N", "Al", "Al", "Al", "Al", "Al", "Al", "Al", "Al", "Al", "N", "N", "N", "N", "N", "N", "N", "N", "N", "Al", "Al", "Al", "Al", "Al", "Al", "Al", "Al", "Al", "N", "N", "N", "N", "N", "N", "N", "N", "N", "Al", "Al", "Al", "Al", "Al", "Al", "Al", "Al", "Al", "N", "N", "N", "N", "N", "N", "N", "N", "N", "Al", "Al", "Al", "Al", "Al", "Al", "Al", "Al", "Al", "N", "N", "N", "N", "N", "N", "N", "N", "N", "Al", "Al", "Al", "Al", "Al", "Al", "Al", "Al", "Al", "N", "N", "N", "N", "N", "N", "N", "N", "N", "Al", "Al", "Al", "Al", "Al", "Al", "Al", "Al", "Al", "N", "N", "N", "N", "N", "N", "N", "N", "N", "Al", "Al", "Al", "Al", "Al", "Al", "Al", "Al", "Al", "N", "N", "N", "N", "N", "N", "N", "N", "N", "Al", "Al", "Al", "Al", "Al", "Al", "Al", "Al", "Al", "N", "N", "N", "N", "N", "N", "N", "N", "N", "Al", "Al", "Al", "Al", "Al", "Al", "Al", "Al", "Al", "Si", "Si", "Si", "Si", "Sr", "Sr", "Sr", "Sr", "Sr", "Sr", "Sr", "Sr", "Si", "Si", "Si", "Si", "Si", "Si", "Si", "Si", "Sr", "Sr", "Sr", "Sr", "Sr", "Sr", "Sr", "Sr", "Si", "Si", "Si", "Si", "Si", "Si", "Si", "Si"], "cartesian_positions_angstrom": [[4.884, 3.132, -16.144], [0.167, 7.191, -16.135], [4.832, 7.15, -16.093], [0.21, 3.147, -16.073], [-2.011, 5.062, -12.39], [7.425, 1.311, -12.264], [1.648, 0.694, -12.15], [1.404, 6.248, -12.14], [3.561, 3.588, -12.159], [1.612, 2.659, -10.348], [0.012, 0.044, -10.334], [1.568, 8.071, -10.348], [3.088, 5.357, -10.338], [-0.017, 5.383, -10.308], [7.748, 2.705, -10.27], [-1.592, 8.07, -10.244], [-3.081, 5.369, -10.209], [4.651, 2.717, -10.195], [3.148, 7.176, -9.717], [0.015, 1.832, -9.691], [-0.04, 7.202, -9.688], [1.536, 4.436, -9.687], [6.178, 1.813, -9.64], [-3.121, 7.147, -9.641], [4.69, 4.517, -9.619], [3.131, 1.776, -9.618], [-1.535, 4.465, -9.593], [3.111, 7.172, -7.791], [0.006, 1.803, -7.77], [1.55, 4.476, -7.774], [0.003, 7.176, -7.768], [6.214, 1.789, -7.74], [-3.116, 7.176, -7.736], [4.654, 4.495, -7.724], [3.104, 1.793, -7.722], [-1.545, 4.482, -7.71], [1.558, 8.063, -7.188], [3.098, 5.386, -7.183], [9.313, 0.008, -7.185], [-1.554, 8.066, -7.175], [0.01, 5.387, -7.175], [4.659, 2.694, -7.17], [7.77, 2.683, -7.168], [1.552, 2.691, -7.168], [6.211, 5.386, -7.16], [-0.005, 0.004, -5.273], [-1.552, 2.687, -5.262], [-3.106, 5.382, -5.257], [3.107, -0.002, -5.265], [1.551, 2.692, -5.263], [0.005, 5.383, -5.267], [6.214, -0.003, -5.275], [4.66, 2.691, -5.262], [3.1, 5.384, -5.272], [3.105, 7.174, -4.687], [6.212, 1.791, -4.689], [4.657, 4.485, -4.689], [-3.108, 7.176, -4.689], [-0.0, 1.793, -4.684], [-1.551, 4.484, -4.69], [0.002, 7.174, -4.687], [3.107, 1.793, -4.69], [1.553, 4.485, -4.684], [3.106, 7.173, -2.781], [6.212, 1.793, -2.781], [4.659, 4.483, -2.781], [-3.106, 7.173, -2.781], [0.0, 1.793, -2.781], [-1.553, 4.483, -2.781], [0.0, 7.173, -2.781], [3.106, 1.793, -2.781], [1.553, 4.483, -2.781], [0.0, 0.0, -2.193], [-1.553, 2.69, -2.193], [-3.106, 5.38, -2.193], [3.106, 0.0, -2.193], [1.553, 2.69, -2.193], [0.0, 5.38, -2.193], [6.212, 0.0, -2.193], [4.659, 2.69, -2.193], [3.106, 5.38, -2.193], [0.0, 0.0, -0.294], [-1.553, 2.69, -0.294], [-3.106, 5.38, -0.294], [3.106, 0.0, -0.294], [1.553, 2.69, -0.294], [0.0, 5.38, -0.294], [6.212, 0.0, -0.294], [4.659, 2.69, -0.294], [3.106, 5.38, -0.294], [3.106, 7.173, 0.294], [6.212, 1.793, 0.294], [4.659, 4.483, 0.294], [-3.106, 7.173, 0.294], [0.0, 1.793, 0.294], [-1.553, 4.483, 0.294], [0.0, 7.173, 0.294], [3.106, 1.793, 0.294], [1.553, 4.483, 0.294], [3.106, 7.173, 2.193], [6.212, 1.793, 2.193], [4.659, 4.483, 2.193], [-3.106, 7.173, 2.193], [0.0, 1.793, 2.193], [-1.553, 4.483, 2.193], [0.0, 7.173, 2.193], [3.106, 1.793, 2.193], [1.553, 4.483, 2.193], [0.0, 0.0, 2.781], [-1.553, 2.69, 2.781], [-3.106, 5.38, 2.781], [3.106, 0.0, 2.781], [1.553, 2.69, 2.781], [0.0, 5.38, 2.781], [6.212, 0.0, 2.781], [4.659, 2.69, 2.781], [3.106, 5.38, 2.781], [-0.001, -0.003, 4.679], [-1.553, 2.696, 4.706], [-3.11, 5.378, 4.681], [3.106, -0.009, 4.704], [1.554, 2.692, 4.679], [0.005, 5.378, 4.681], [6.212, -0.003, 4.679], [4.657, 2.692, 4.679], [3.106, 5.381, 4.702], [3.106, 7.182, 5.274], [6.2, 1.785, 5.254], [4.663, 4.48, 5.275], [-3.121, 7.162, 5.272], [0.012, 1.785, 5.254], [-1.553, 4.508, 5.268], [0.015, 7.162, 5.272], [3.106, 1.798, 5.254], [1.548, 4.48, 5.275], [3.106, 1.798, 7.152], [6.194, 1.781, 7.153], [0.019, 1.781, 7.153], [-1.553, 4.531, 7.179], [3.106, 7.197, 7.181], [0.028, 7.152, 7.182], [-3.134, 7.152, 7.182], [1.547, 4.472, 7.189], [4.666, 4.472, 7.189], [-1.553, 2.704, 7.62], [-1.553, 8.055, 7.666], [3.106, 5.396, 7.732], [1.56, 2.676, 7.759], [4.652, 2.676, 7.759], [9.315, 0.005, 7.795], [6.214, 0.005, 7.795], [6.195, 5.374, 7.816], [0.017, 5.374, 7.816], [-1.553, 2.733, 9.452], [-1.553, 8.043, 9.507], [3.106, 5.426, 9.587], [1.564, 2.646, 9.697], [4.648, 2.646, 9.697], [6.206, 0.036, 9.748], [0.007, 0.036, 9.748], [6.166, 5.359, 9.803], [0.047, 5.359, 9.803], [6.297, 1.874, 10.186], [-0.084, 1.874, 10.186], [3.106, 1.687, 10.245], [-3.052, 7.206, 10.287], [-0.054, 7.206, 10.286], [-1.552, 4.426, 10.293], [1.681, 4.441, 10.304], [4.531, 4.441, 10.304], [3.106, 7.163, 10.374], [-1.55, 2.882, 12.328], [-1.552, 7.663, 12.383], [3.105, 4.188, 12.525], [3.107, 6.74, 12.836], [0.384, 5.256, 13.304], [5.83, 5.252, 13.304], [5.53, 1.07, 13.416], [0.684, 1.067, 13.418], [3.105, 7.136, 15.968], [-1.55, 7.27, 16.02], [-1.553, 3.143, 16.006], [3.107, 3.252, 15.876], [5.434, 1.176, 16.817], [0.781, 1.175, 16.812], [5.462, 5.193, 16.811], [0.751, 5.193, 16.812], [0.765, 7.221, 18.237], [-3.87, 7.223, 18.234], [5.436, 3.184, 18.237], [0.776, 3.181, 18.236], [3.106, 1.186, 19.13], [7.767, 1.151, 19.133], [3.108, 5.199, 19.118], [-1.552, 5.2, 19.146], [0.774, 7.219, 21.699], [-3.882, 7.221, 21.709], [5.437, 3.184, 21.699], [0.775, 3.181, 21.702], [3.105, 1.168, 22.526], [7.767, 1.166, 22.525], [3.106, 5.2, 22.526], [-1.556, 5.2, 22.534], [-1.559, 7.222, 23.958], [3.11, 7.215, 23.956], [3.106, 3.183, 23.954], [-1.551, 3.184, 23.957]]}}], "notes_on_the_results": {"notes": ["the search could add or remove atoms at the chemical potentials given, as if from a reservoir, and the interface energy includes what that gained; had the two crystals been their only source, with pure elements left over, the same cells would give 1.87 J/m², or less if those elements reacted in turn"]}, "run_times": ["structure search with the learned potential PET-MAD (207 atoms): 667 s on 16 vCPUs (Intel Xeon).", "r²SCAN relaxation in our DFT code (207 atoms): 374 s on 16 vCPUs (Intel Xeon).", "r²SCAN single point in our DFT code (207 atoms): 1,966 s on 16 vCPUs (Intel Xeon)."]}